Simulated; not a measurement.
{"formula": "Ba3CePu2O9", "space_group": "P-3m1", "property": "magnetic ordering temperature, exchange couplings and magnons", "method": {"name": "r²SCAN+U (U = 1 eV on Ce and 1 eV on Pu) fit to collinear orders' energies, with a classical Monte Carlo", "program": "The DFT code and UppASD 6.0.2", "known_error": "Our tests had too few crystals with such spins to give its error."}, "notes": ["The couplings are from the energies of collinear orders, with the relaxed crystal held. 13 runs were made, in cells of up to 30 atoms. The k-meshes have 18 to 36 points.", "The Curie–Weiss temperature is much rougher than an ordering temperature, and can have the wrong sign where couplings compete.", "With the same couplings, quantum spins S would have mean-field and Curie–Weiss temperatures (S + 1)/S times as large as these classical ones.", "With a U the couplings and magnons may still be too strong. Classical spins order too low, which can hide that in the temperature.", "The remaining notes are on the crystal's structure and ground state.", "In our tests on UO₂, CeO₂ and CeF₃, the gap in r²SCAN+U was about 1 to 3 eV too narrow (against the measured gaps in Chen and Kaltsoyannis, J. Phys. Chem. C 126, 11426, 2022; Lukens et al., Chemical Science, 2023; and Itoh et al., Journal of Luminescence, 2009).", "With spin–orbit coupling a gap in r²SCAN+U is usually too narrow, so it needn't be nearer the real one than the gap without.", "r²SCAN+U can choose the wrong magnetic order, or give one to a crystal that really has none."], "caution": "The crystal's structure or ground state is in some doubt; see the notes after the results.", "values": {"neel_temperature_K": null}, "structure": {"cell": {"a": 6.246, "c": 7.699}, "sites": [["Ba", "1a", 0, 0, 0], ["Ba", "2d", "1/3", "2/3", 0.3392], ["Ce", "1b", 0, 0, 0.5], ["Pu", "2d", "1/3", "2/3", 0.8347], ["O", "3e", 0.5, 0, 0], ["O", "6i", 0.1688, 0.8312, 0.6649]], "relaxed_in": "r²SCAN+U (U = 1 eV on Ce and 1 eV on Pu)", "starting_structure": "a calculated one from the Alexandria database"}, "ground_state": {"method": "r²SCAN+U", "program": "dft", "energy_above_hull_meV_per_atom": 43, "magnetic_order": "antiferromagnetic"}, "notes_on_the_results": {"notes": ["Because of the f moments of Pu, none of the figures below is given as a value.", "They are fitted to E = −Σ J e·e over pairs of unit vectors, so a positive J favours parallel spins. There are 6 couplings, out to 8.9 Å, which take in those of longer bonds. Of the couplings, 1 is too small to tell from none, and taken as none. The fit misses the energies by 0.01 meV per spin, where those energies span 3.6 meV per spin. The spins are Pu 4.0 μB, by the orders' net moments. Spin–orbit coupling is left out, and the functional describes the f moments of Pu badly, so what follows may be far from the truth.", "The chief couplings in meV, each with the first atom's number of such neighbours and how their spins lie: Pu–Pu −1.12 (3 at 4.41 Å, opposed), −0.15 (6 at 6.25 Å, parallel), +0.10 (3 at 6.29 Å, parallel), −0.02 (3 at 7.65 Å, opposed), −0.04 (3 at 8.86 Å, parallel).", "All of one atom's couplings add up to: Pu +2.73 meV. In such a sum each counts as positive where it favours this order. In the model, parallel spins lie 3.4 meV per spin above this order, with the structure held.", "In the model this order is stable against every small turn, so no spiral, canting or other order lies lower.", "In a classical Monte Carlo (UppASD) it orders at 4.3 K, against 11 K in mean field. The Curie–Weiss temperature is −16 K for these classical spins.", "Magnons, by UppASD's linear spin-wave theory without anisotropy: their band is 1.2 meV wide, and long waves travel at 0.46 km/s in the fastest direction and 0.32 in the slowest.", "The remaining notes are on the crystal's structure and ground state.", "The ground state's moments on plutonium are the spins alone, without the orbital moments that spin–orbit coupling brings. The real moments on plutonium, and their order, may be quite different, or they may vanish."]}, "run_times": {"this_property": ["r²SCAN+U single point, 11 runs (30 atoms, spin-polarised): from 40 s (36 k-points) to 1.8 min (18 k-points) on 16 vCPUs (Intel Xeon), summing to 12 min.", "r²SCAN+U single point, 2 runs (15 atoms, 36 k-points, spin-polarised): 34 to 50 s each on 4 vCPUs (Intel Xeon).", "UppASD, classical Heisenberg Monte Carlo temperature scan with the model's ground state and spin waves (4 spins and 36 couplings per cell, supercells of some thousands of spins): 23 s on 16 vCPUs (AMD EPYC).", "Together these used 3.5 vCPU-hours."]}}